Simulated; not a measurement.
{"formula": "La6Sn2NF", "space_group": "Fm-3m", "property": "orbital make-up of the electronic states", "method": {"name": "r²SCAN+rVV10, with Löwdin's projections of the states", "program": "our DFT code", "known_error": "In our tests on 61 crystals, our DFT code and VASP agreed within 0.05 eV on a centre and 1 point on a share nine times in ten, but another choice of orbitals often changes a share by 10 to 60% of itself, and typically moves a centre by 0.1 eV, or by 0.3 for an early metal's d and 0.7 for a metal's p."}, "notes": ["Our DFT code projects the states on free atoms' orbitals, made orthogonal by Löwdin's method, and our own script averages over energy, so counts and shares are approximate.", "A shell's centre is the mean energy of the middle 80% of its filled states, over all its element's atoms, and its marks are the means around their 10% and 90% points. Its count includes its share of the bonds, so a formally empty shell has one too.", "What a shell has below the lowest energy that is counted, as in the 2s bands of N, O and F, is left out, so its count can be short.", "Energies are from the Fermi level, and states are counted down to −12 eV, or −17 for Sn 5s. A shell may have gaps between its marks, so its centre is a mean and needn't be a level. Weight in a distant band can pull a mark far out, and the centre too.", "Densities of states are of both spins, and are converged to about 5%, except beside narrow peaks and in dips. Those at the Fermi level are averaged over about 0.1 eV, so beside a steep edge they take in its tail.", "The rest of the states lies in shells that aren't named, such as most elements' outer s, or in no orbital, as between the atoms. Most metals' empty p shells aren't projected on, so their neighbours' counts and shares take in part of that weight.", "The d shell of La is wide enough to take in part of the neighbours' states, so its weight in the filled states and at the Fermi level can be too high.", "The f shell of La is empty in the free atom, so its count is mixed in from other states, and its weight in the filled states and at the Fermi level depends much on the projection.", "These states are calculated without spin–orbit coupling, which would split Sn 5p."], "structure": {"cell": {"a": 10.153}, "sites": [["La", "24e", 0.244, 0, 0], ["Sn", "8c", 0.25, 0.25, 0.25], ["N", "4a", 0, 0, 0], ["F", "4b", 0.5, 0.5, 0.5]], "relaxed_in": "r²SCAN+rVV10", "starting_structure": "a calculated one from the Alexandria database"}, "values": {"filled_shells": {"La 5d": {"electrons_per_atom": 2.0, "centre_eV": -1.84, "lower_mark_eV": -5.5, "upper_mark_eV": -0.2}, "La 4f": {"electrons_per_atom": 0.2, "centre_eV": -1.73, "lower_mark_eV": -5.2, "upper_mark_eV": -0.1}, "Sn 5s": {"electrons_per_atom": 1.4, "centre_eV": -7.28, "lower_mark_eV": -7.6, "upper_mark_eV": -6.9}, "Sn 5p": {"electrons_per_atom": 2.9, "centre_eV": -2.08, "lower_mark_eV": -2.9, "upper_mark_eV": -1.2}, "N 2p": {"electrons_per_atom": 3.7, "centre_eV": -3.82, "lower_mark_eV": -4.0, "upper_mark_eV": -3.7}, "F 2p": {"electrons_per_atom": 5.3, "centre_eV": -9.04, "lower_mark_eV": -9.1, "upper_mark_eV": -9.0}}, "states_at_the_fermi_level_per_eV_per_atom": 0.91, "mean_states_per_eV_per_atom_in_ranges_from_the_fermi_level": {"−1.5 to 0 eV": 0.44, "−0.3 to 0 eV": 0.75, "0 to 0.3 eV": 1.07, "0 to 1.5 eV": 1.12}, "shares_at_the_fermi_level_percent": {"La 5d": 74, "La 4f": 13, "Sn 5p": 7, "N 2p": 1, "the rest": 5}, "states_at_the_fermi_level_per_eV_per_atom_of_its_element": {"La 5d": 1.12, "La 4f": 0.2, "Sn 5s": 0.012, "Sn 5p": 0.32, "N 2p": 0.085, "F 2p": 0.043}}, "ground_state": {"method": "r²SCAN+rVV10", "program": "our DFT code", "energy_above_hull_meV_per_atom": 43, "magnetic_order": "none"}, "notes_on_the_results": {"notes": ["Within 1.5 eV of the Fermi level the density of states, per eV and atom and averaged over about 0.1 eV, is highest (1.49) at +0.75 eV. Within 1.5 eV of the Fermi level it is lowest (0.12) at −1.30 eV."]}, "run_times": {"this_property": ["Our DFT code, r²SCAN+rVV10 single point with density of states (10 atoms, 6×6×6 k-mesh, 11×11×11 k-mesh for the density of states): 13 s on 16 vCPUs (AMD EPYC)."]}}